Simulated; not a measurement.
{"formula": "Cs6PbF8", "space_group": "R-3", "property": "effective masses", "method": {"name": "r²SCAN without spin–orbit coupling or phonons, as the bare bands' conductivity masses, averaged over each edge's carriers at 300 K", "program": "The DFT code and BoltzTraP2 26.3.1"}, "notes": ["A carrier's mass is the harmonic mean over directions.", "The distance to the next band is the least at one k-point, among the states within 0.1 eV of the edge.", "A density-of-states mass gives the effective density of states at 300 K, and can lie under the conductivity mass where a band isn't parabolic.", "Spin–orbit coupling on its heavy atoms can change the masses markedly.", "Values are capped at 50 mₑ. A heavier mass is only rough, and the interpolation's noise can make it far too light.", "Coordinates of k are in the reciprocal axes of the conventional cell.", "The remaining notes are on the crystal's structure and ground state.", "Without spin–orbit coupling, the gap in r²SCAN of a halide of Tl or Pb is typically about 10% too narrow.", "With spin–orbit coupling a gap in r²SCAN is usually too narrow, so it needn't be nearer the real one than the gap without."], "caution": "Some of these results are doubtful; see the notes after them.", "structure": {"cell": {"a": 8.543, "c": 17.913}, "sites": [["Cs", "18f", 0.0207, 0.4117, 0.9129], ["Pb", "3a", 0, 0, 0], ["F", "6c", 0, 0, 0.3388], ["F", "18f", 0.0102, 0.2422, 0.0789]], "relaxed_in": "r²SCAN", "starting_structure": "a calculated one from the Alexandria database"}, "values": {"electron_mass_mₑ": 1.4, "electron_masses_by_direction_mₑ": {"in the ab plane": 1.1, "along c": 3.2}, "electron_density_of_states_mass_mₑ": 1.9, "effective_density_of_conduction_states_at_300_K_per_cm3": 6.7e+19, "conduction_bottom_at": "near k = (0, 0, 0.41)", "distance_to_the_next_conduction_band_eV": 0.24, "hole_mass_mₑ": 36, "hole_masses_by_direction_mₑ": {"in the ab plane": 25, "along c": "over 50"}, "hole_density_of_states_mass_mₑ": 23, "effective_density_of_valence_states_at_300_K_per_cm3": 2.8e+21, "valence_top_at": "zone-boundary point k = (0.5, 0, 0.5)", "distance_to_the_next_valence_band_eV": 0.85}, "ground_state": {"method": "r²SCAN", "program": "dft", "energy_above_hull_meV_per_atom": 36, "magnetic_order": "none"}, "notes_on_the_results": {"notes": ["Holes, whose edge lies at the zone-boundary point k = (0.5, 0, 0.5): 25.4 mₑ in the ab plane and 200 along c, with a harmonic mean of 35.7. Their density-of-states mass, with all bands and valleys, is 23.2 mₑ. At the edge's own wavevector, the next band lies 0.99 eV lower. Among the states within 0.1 eV of the edge, that vertical distance falls to about 0.85 eV."], "on_the_method": {"known_error": "We have no test on bands as narrow as its holes', whose masses depend strongly on the functional, and whose real carriers often hop as small polarons."}}, "run_times": {"this_property": ["r²SCAN single point with band energies, 2 runs (15 atoms, 3×3×3 k-mesh): 4 s (bands at 1 k-point) and 7 s (bands at 30 k-points) on 4 vCPUs (AMD EPYC).", "r²SCAN single point with band energies, 4 runs (15 atoms, 3×3×3 k-mesh): from 12 s to 17 s (both of those: bands at 320 k-points) on 16 vCPUs, summing to 57 s.", "BoltzTraP2, band interpolation and Boltzmann transport (15 atoms, 4 bands, 278 irreducible k-points): 5 s on 4 vCPUs (Intel Xeon).", "Together these used 16 vCPU-minutes."]}}